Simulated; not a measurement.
{"formula": "Ba2LaBiO6", "space_group": "Pn-3", "property": "phonon spectrum", "method": {"name": "harmonic phonons by finite displacements in r²SCAN", "program": "Our DFT code for the forces and phonopy 4.13 for the interpolation, with our own scripts for the force constants and sums", "known_error": "In our tests of r²SCAN, 11 of 136 crystals with a measured structure had an imaginary mode, and in 7 crystals whose lowest mode was at 20i to 73i cm⁻¹, VASP's lay within 9 cm⁻¹ of it."}, "notes": ["The force constants are from frozen waves at 4 distinct wavevectors, on a superlattice that is at least 17 Å across.", "The LO–TO splitting is from Born charges and ε∞ found by perturbation theory in our DFT code with r²SCAN.", "The zone's boundary is listed only where a wave doubles the cell.", "The dispersion's lines are in the reciprocal axes of the conventional cell, and run from Γ up to the wave that doubles the primitive cell. A point with * is interpolated, which is least sure for the lowest branches, and can make a real mode imaginary. At ζ = 0 the longitudinal modes have their shift for that direction. Only the lowest and the highest modes are listed, and … stands for the rest.", "A negative frequency is an imaginary one.", "The vibrations are calculated without spin–orbit coupling, which can shift them with such heavy atoms.", "The remaining notes are on the crystal's structure and ground state.", "The gap in r²SCAN is typically 20 to 30% too narrow, by our tests."], "caution": "Some of these results are doubtful; see the notes after them.", "structure": {"origin_choice": 2, "cell": {"a": 8.82}, "sites": [["Ba", "2a", 0.25, 0.25, 0.25], ["Ba", "6d", 0.25, 0.75, 0.75], ["La", "4b", 0, 0, 0], ["Bi", "4c", 0.5, 0.5, 0.5], ["O", "24h", 0.0253, 0.5291, 0.7643]], "relaxed_in": "r²SCAN", "starting_structure": "a calculated one from the Materials Project"}, "values": {"has_imaginary_modes": true, "most_imaginary_frequency_cm-1": -71, "most_imaginary_at": "Γ", "highest_frequency_cm-1": 660, "optical_frequencies_at_gamma_cm-1": [-71, -71, -71, -23, -23, 25, 25, 25, 36, 36, 36, 43, 43, 43, 68, 68, 68, 69, 69, 69, 74, 74, 74, 80, 80, 80, 88, 88, 88, 94, 94, 94, 103, 104, 104, 114, 114, 114, 138, 138, 138, 148, 148, 148, 149, 157, 157, 157, 158, 158, 173, 173, 173, 175, 181, 181, 181, 185, 185, 185, 198, 198, 198, 210, 210, 232, 232, 232, 247, 247, 247, 261, 261, 261, 263, 284, 284, 284, 285, 285, 285, 289, 289, 289, 318, 318, 318, 344, 353, 370, 370, 378, 378, 493, 493, 493, 495, 495, 514, 514, 515, 517, 517, 517, 517, 517, 517, 520, 520, 520, 625, 625, 625, 658, 658, 658, 660], "frequencies_at_zone_boundary_cm-1": {"X": [-50, -50, -27, -27, 31, 31, 41, 41, 42, 42, 44, 44, 51, 51, 58, 58, 59, 59, 62, 62, 64, 64, 70, 70, 82, 82, 87, 87, 88, 88, 90, 90, 92, 92, 100, 100, 100, 100, 111, 111, 121, 121, 123, 123, 152, 152, 155, 155, 156, 156, 160, 160, 163, 163, 174, 174, 175, 175, 178, 178, 191, 191, 198, 198, 203, 203, 206, 206, 233, 233, 245, 245, 250, 250, 256, 256, 270, 270, 274, 274, 285, 285, 288, 288, 308, 308, 310, 310, 337, 337, 353, 353, 366, 366, 374, 374, 479, 479, 494, 494, 500, 500, 515, 515, 516, 516, 517, 517, 519, 519, 519, 519, 624, 624, 632, 632, 655, 655, 659, 659], "R": [-35, -35, -35, 17, 17, 17, 23, 39, 39, 39, 41, 41, 51, 51, 51, 58, 58, 58, 68, 68, 68, 68, 70, 70, 77, 77, 77, 88, 88, 88, 90, 90, 94, 94, 94, 114, 114, 114, 114, 114, 132, 140, 140, 140, 148, 149, 149, 149, 159, 159, 159, 165, 165, 165, 165, 165, 166, 166, 166, 168, 185, 185, 185, 198, 198, 210, 212, 212, 212, 251, 251, 251, 256, 256, 256, 270, 270, 270, 278, 278, 281, 281, 281, 301, 301, 304, 304, 304, 335, 343, 362, 362, 362, 364, 364, 364, 470, 470, 471, 471, 471, 472, 472, 472, 527, 527, 527, 527, 527, 529, 529, 529, 635, 635, 635, 636, 655, 655, 655, 655], "M": [-27, -27, 20, 20, 27, 27, 38, 38, 43, 43, 45, 45, 50, 50, 55, 55, 60, 60, 63, 63, 69, 69, 69, 69, 75, 75, 88, 88, 89, 89, 90, 90, 96, 96, 98, 98, 106, 106, 111, 111, 118, 118, 132, 132, 143, 143, 152, 152, 160, 160, 161, 161, 165, 165, 168, 168, 177, 177, 178, 178, 184, 184, 193, 193, 205, 205, 217, 217, 229, 229, 248, 248, 251, 251, 254, 254, 268, 268, 269, 269, 286, 286, 298, 298, 305, 305, 307, 307, 339, 339, 359, 359, 364, 364, 367, 367, 471, 471, 471, 471, 498, 498, 499, 499, 517, 517, 517, 517, 528, 528, 528, 528, 632, 632, 632, 632, 656, 656, 656, 656]}, "dispersion_cm-1": {"(ζ, 0, 0)": {"ζ = 0": [-71, -71, -71, -23, -23, 0, 0, 0, 25, 25, 33, 36, 36, 43, 43, 43, 50, 68, 68, 68, 69, 69, 71, 74, 74, 74, 80, 80, 88, 88, 88, 89, "…", 520, 520, 623, 625, 625, 625, 658, 658, 658, 660], "ζ = 1/4*": [-65, -58, -58, -36, -7, 20, 20, 30, 32, 40, 41, 42, 44, 44, 46, 51, "…", 624, 628, 628, 657, 657, 658, 660], "ζ = 1/2": [-50, -50, -27, -27, 31, 31, 41, 41, 42, 42, 44, 44, 51, 51, 58, 58, 59, 59, 62, 62, 64, 64, 70, 70, 82, 82, 87, 87, 88, 88, "…", 519, 519, 624, 624, 632, 632, 655, 655, 659, 659]}, "(ζ, ζ, 0)": {"ζ = 0": [-71, -71, -71, -23, -23, 0, 0, 0, 25, 25, 33, 36, 36, 43, 43, 43, 50, 68, 68, 68, 69, 69, 71, 74, 74, 74, 80, 80, 88, 88, 88, 89, "…", 520, 520, 623, 625, 625, 625, 658, 658, 658, 660], "ζ = 1/4*": [-60, -48, -44, -36, -11, 29, 30, 34, 38, 41, 42, 44, 44, 51, 53, "…", 631, 656, 657, 657, 659], "ζ = 1/2": [-27, -27, 20, 20, 27, 27, 38, 38, 43, 43, 45, 45, 50, 50, 55, 55, 60, 60, 63, 63, 69, 69, 69, 69, 75, 75, 88, 88, 89, 89, "…", 528, 528, 632, 632, 632, 632, 656, 656, 656, 656]}, "(ζ, ζ, ζ)": {"ζ = 0": [-71, -71, -71, -23, -23, 0, 0, 0, 25, 25, 33, 36, 36, 43, 43, 43, 50, 68, 68, 68, 69, 69, 71, 74, 74, 74, 80, 80, 88, 88, 88, 89, "…", 520, 520, 623, 625, 625, 625, 658, 658, 658, 660], "ζ = 1/4*": [-58, -36, -36, -26, -26, 32, 32, 36, 40, 40, 41, 47, 47, 49, 57, 57, 62, 62, 62, 69, 74, 76, 76, 76, "…", 631, 631, 632, 656, 656, 656, 659], "ζ = 1/2": [-35, -35, -35, 17, 17, 17, 23, 39, 39, 39, 41, 41, 51, 51, 51, 59, 59, 59, 68, 68, 68, 68, 70, 70, 77, 77, 77, 88, 88, 88, 90, 90, 94, 94, 94, 114, 114, 114, 114, 114, "…", 529, 529, 529, 635, 635, 635, 636, 655, 655, 655, 655]}}, "density_of_states": {"bin_width_cm-1": 40, "percent_of_modes": [4, 14, 13, 7, 11, 5, 8, 7, 3, 3, 0, 2, 7, 4, 0, 3, 3], "percent_imaginary": 3.2}, "mean_frequency_cm-1": null, "zero_point_energy_meV_per_atom": null, "vibrational_entropy_J_per_K_mol_atoms": null, "isochoric_heat_capacity_J_per_K_mol_atoms": null}, "ground_state": {"method": "r²SCAN", "program": "our DFT code", "energy_above_hull_meV_per_atom": 13, "magnetic_order": "none"}, "notes_on_the_results": {"notes": ["There are imaginary modes at 4 of the 4 wavevectors that were calculated. The lowest calculated mode is 71i cm⁻¹ at Γ. It has 82% of its kinetic energy on O and 18% on Ba. O moves furthest. So the crystal would distort at 0 K, unless zero-point motion prevents it. Heat can make such a structure stable, which harmonic phonons can't show.", "The optical frequencies at Γ are without the shift of the longitudinal modes, which takes none above the highest.", "The sums over the modes don't count as values, since they need every mode to be real. With every imaginary mode, which is 3.2% of all, taken as a real one of the same size, the sums over the zone give a mean frequency of 241 cm⁻¹, a zero-point energy of 44.8 meV per atom, and at 298 K an entropy of 31.5 and a heat capacity of 21.5 J/(K·mol of atoms). The lowest gap in the spectrum runs from 378 to 470 cm⁻¹.", "The remaining notes are on the crystal's structure and ground state.", "The crystal lies 13 meV per atom above another structure of this formula, one from the Materials Project in space group C2/m."]}, "run_times": {"this_property": ["Our DFT code, r²SCAN single point (40 atoms, 32 k-points): 13 s on 4 vCPUs (AMD EPYC).", "Our DFT code, r²SCAN single point, 51 runs: from 28 s (40 atoms, 32 k-points) to 3.0 min (80 atoms, 16 k-points) on 16 vCPUs (Intel Xeon), summing to 62 min.", "Our DFT code, r²SCAN DFPT permittivity and Born charges with their ground state (40 atoms, 3×3×3 k-mesh, further k-points of its own for the field's response): 36 s on 16 vCPUs (Intel Xeon).", "phonopy, phonon spectrum and thermal properties from given force constants (40 atoms): 7 s on 4 vCPUs (AMD EPYC).", "phonopy, phonon density of states from given force constants (40 atoms): 4 s on 4 vCPUs (AMD EPYC).", "phonopy, phonon dispersion from given force constants (40 atoms): 4 s on 4 vCPUs (AMD EPYC).", "Together these used 17 vCPU-hours."]}}